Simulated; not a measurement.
{"formula": "Nb3V3Pt2", "space_group": "Pmm2", "property": "orbital make-up of the electronic states", "method": {"name": "r²SCAN, with Löwdin's projections of the states", "program": "our DFT code", "known_error": "In our tests on 61 crystals, our DFT code and VASP agreed within 0.05 eV on a centre and 1 point on a share nine times in ten, but another choice of orbitals often changes a share by 10 to 60% of itself, and typically moves a centre by 0.1 eV, or by 0.3 for an early metal's d and 0.7 for a metal's p."}, "notes": ["Our DFT code projects the states on free atoms' orbitals, made orthogonal by Löwdin's method, and our own script averages over energy, so counts and shares are approximate.", "A shell's centre is the mean energy of the middle 80% of its filled states, over all its element's atoms, and its marks are the means around their 10% and 90% points. Its count includes its share of the bonds, so a formally empty shell has one too.", "Energies are from the Fermi level, and states are counted down to −12 eV, or −17 for Nb 4d and V 3d. A shell may have gaps between its marks, so its centre is a mean and needn't be a level. Weight in a distant band can pull a mark far out, and the centre too.", "Densities of states are of both spins, and are converged to about 5%, except beside narrow peaks and in dips. Those at the Fermi level are averaged over about 0.1 eV, so beside a steep edge they take in its tail.", "The rest of the states lies in shells that aren't named, such as most elements' outer s, or in no orbital, as between the atoms. Most metals' empty p shells aren't projected on, so their neighbours' counts and shares take in part of that weight.", "These states are calculated without spin–orbit coupling, which would split Pt 5d.", "The remaining notes are on the crystal's structure and ground state.", "r²SCAN can give a metal moments that are too large, or that the real one lacks, and can choose the wrong order."], "caution": "The crystal's structure or ground state is in some doubt; see the notes after the results.", "structure": {"cell": {"a": 5.004, "b": 5.053, "c": 4.996}, "sites": [["Nb", "1a", 0, 0, 0], ["Nb", "2h", 0.5, 0.2501, 0.2643], ["V", "1a", 0, 0, 0.5007], ["V", "2f", 0.2487, 0.5, 0.7513], ["Pt", "1b", 0, 0.5, 0.2569], ["Pt", "1c", 0.5, 0, 0.7576]], "relaxed_in": "r²SCAN", "starting_structure": "a calculated one from the Open Quantum Materials Database"}, "values": {"filled_shells": {"Nb 4d": {"electrons_per_atom": 4.3, "centre_eV": -2.52, "lower_mark_eV": -5.3, "upper_mark_eV": -0.7}, "V 3d": {"electrons_per_atom": 3.9, "centre_eV": -1.57, "lower_mark_eV": -4.3, "upper_mark_eV": -0.4}, "Pt 5d": {"electrons_per_atom": 8.7, "centre_eV": -4.49, "lower_mark_eV": -5.3, "upper_mark_eV": -2.5}}, "states_at_the_fermi_level_per_eV_per_atom": 0.77, "mean_states_per_eV_per_atom_in_ranges_from_the_fermi_level": {"−1.5 to 0 eV": 1.05, "−0.3 to 0 eV": 0.67, "0 to 0.3 eV": 0.93, "0 to 1.5 eV": 0.93}, "shares_at_the_fermi_level_percent": {"V 3d": 50, "Nb 4d": 31, "Pt 5d": 10, "the rest": 9}, "states_at_the_fermi_level_per_eV_per_atom_of_its_element": {"Nb 4d": 0.63, "V 3d": 1.03, "Pt 5d": 0.3}}, "ground_state": {"method": "r²SCAN", "program": "our DFT code", "energy_above_hull_meV_per_atom": 32, "magnetic_order": "ferrimagnetic", "kind_of_order_is_decided_in_this_method": false}, "notes_on_the_results": {"notes": ["Within 1.5 eV of the Fermi level the density of states, per eV and atom and averaged over about 0.1 eV, is highest (1.51) at −1.40 eV. It stays above half of that from −2.18 to −0.33 eV, which reaches beyond those 1.5 eV. Within 1.5 eV of the Fermi level it is lowest (0.59) at +1.20 eV.", "The remaining notes are on the crystal's structure and ground state.", "The magnetic order is undecided, since most of the net moment is that of V spins, alone or in chains or layers, on which the other spins' couplings largely cancel, and no order was obtained that differs only in that these alternate."]}, "run_times": {"this_property": ["Our DFT code, r²SCAN single point with density of states, 2 runs (8 atoms, 13×13×13 k-mesh for the density of states, spin-polarised): 1.8 min (7×7×7 k-mesh) and 3.8 min (11×11×11 k-mesh) on 16 vCPUs (AMD EPYC)."]}}